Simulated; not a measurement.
{"material": "amorphous SiO₂/largely crystalline HfO₂ with an oxide layer of 75% Th and 25% Al", "family": "dipole layers between amorphous silica and largely crystalline hafnia", "design": {"dopant": "Th", "codopant": "Al", "share": 25}, "added_cations_1e14_per_cm2": {"Al": 1.81, "Th": 5.44}, "method": "Learned potentials made this structure. NEP89 quenched the two films, and PET-MAD relaxed them, and then, with every mass set to 25 u, melted the middle of the stack at 5000 K, held it at 3200 K for 4.5 ps, cooled it to 1400 K in 9 ps and then to 100 K, and relaxed it. r²SCAN at 500 eV (PAW, Γ point, dipole correction) then relaxed it for up to 12 steps, towards 0.12 eV/Å. Atoms tagged 0 stayed where the potentials put them, and those tagged 2 moved as one body. The undoped stacks' and crystalline oxides' values were calculated beforehand in the DFT code, with the same PAW files. A threshold shift is the vacuum step of a blank, which is the same stack with a layer of HfO₂, less this stack's.", "check_against_measurements": "This method missed its check: for six elements, differences between mean shifts were 0.32 V off, where 0.25 was allowed and predicting no change gives 0.44. That supports a large change's direction, and not its size. The other quantities are unchecked. Measured with Al alone, in other stacks: +40 mV for each 10¹⁴/cm² (Suarez-Segovia et al., IEEE Electron Device Letters), and +0.12 V for 0.56 nm of its oxide (Zheng et al., IEEE Transactions on Electron Devices, 2022). No measured shift was compared for Th.", "limits": "There is no silicon channel, gate metal or fixed charge, and the layer was put at the interface by hand. The potentials have no explicit long-range electrostatics. PET-MAD's energies favour large dipoles more than r²SCAN's do, so it probably exaggerates differences between layers. The slab's free faces can set its gap. The melt's height is fixed by an assumed volume for each oxide, which the added thickness mostly repeats.", "note": "This is one small glass. Its step scatters from glass to glass by 0.6 to 1.2 V, depending on the layer, so only the mean of many is a prediction. A state's shares are as the DFT code divides it among the atoms, and another division would give other shares.", "zero_of_the_shifts": "The blank only adds HfO₂ to HfO₂, which should shift nothing, yet its vacuum step lies 0.26 ± 0.05 V from that of the stack with no layer, for an unknown cause. So the zero of these shifts is unsure by about that much, and those from the blank were mostly more negative than the measured ones. This layer's mean shift is negative from the blank and positive from the stack with no layer, so the calculation doesn't show which way it moves a threshold.", "threshold_shift_of_all_cells_V": {"mean": -0.252, "standard_error": 0.064, "cells": 127, "mean_from_the_stack_with_no_layer": 0.019}, "r2SCAN": {"vacuum_step_hafnia_less_silica_eV": -1.419, "slab_gap_eV": 4.288, "highest_filled_state_shares": {"O": 0.94, "Si": 0.01, "Hf": 0.02, "Th": 0.02, "Al": 0.0}, "lowest_empty_state_shares": {"O": 0.42, "Si": 0.0, "Hf": 0.47, "Th": 0.1, "Al": 0.0}, "threshold_shift_V": 0.412, "largest_force_left_eV_per_angstrom": 0.109, "dopants": {"Al": {"effective_coordination_number": 3.97, "oxygen_bond_angstrom": 1.78, "share_of_its_oxygens_on_Si": 0.43, "share_of_its_oxygens_on_Hf": 0.0}, "Th": {"effective_coordination_number": 5.7, "oxygen_bond_angstrom": 2.332, "share_of_its_oxygens_on_Si": 0.27, "share_of_its_oxygens_on_Hf": 0.65}}, "Si_O_Si_bridges": 42, "oxygens_on_one_Si": 12, "O_O_bonds": 0}, "structure_from_the_learned_potentials": {"cell_angstrom": [10.5, 10.5, 29.0], "elements": "O Si O Si O O O O O O Si O Si O O O O Si O Si O O O Si O O Si O O O O Si Si Si O O Si O Si O O O O O O O Si Si Si O Si O Si Si O Si O O O O Si O Si Si O O O O O O Si O O Hf O O Hf Hf Hf Hf O Hf O O Hf O Hf Hf Hf Hf O Hf O O O Hf O O Hf Hf O O O O O O O O O O O Hf Hf O O O O O Hf O Hf Hf O Hf Hf O O O Hf O O O O O O O Hf O O O O O O O O O Th Al Th O O O Al O O O O Th O O Th O O Th Th O O", "tags": "01110011101001001010010001100110000011100011000111010000011110111111101121121222211212222111122112211222212212121121222121121112222112111112121111111111111111111111111", "positions_angstrom": [[3.092, 1.121, 7.411], [10.431, 7.949, 11.588], [5.348, 5.947, 9.545], [7.57, 8.697, 10.991], [2.183, 6.984, 5.619], [3.866, 6.94, 7.66], [1.623, 2.26, 9.346], [10.217, 7.045, 10.298], [5.816, 1.91, 12.301], [9.058, 6.115, 8.329], [3.566, 9.938, 10.488], [5.565, 9.463, 7.252], [1.804, 0.98, 8.376], [0.246, 4.703, 9.547], [3.583, 2.873, 5.597], [0.832, 9.074, 6.258], [9.164, 2.835, 10.418], [8.568, 6.41, 6.818], [2.33, 10.302, 9.451], [7.041, 9.083, 7.814], [3.903, 4.361, 7.894], [0.212, 9.459, 17.106], [1.005, 6.893, 7.931], [4.42, 4.039, 6.379], [9.868, 6.897, 5.929], [6.159, 4.967, 11.906], [5.221, 1.855, 10.751], [9.535, 0.22, 5.25], [8.294, 2.97, 7.879], [3.764, 2.667, 10.84], [4.838, 0.402, 10.144], [8.001, 0.454, 5.783], [0.483, 0.132, 5.985], [3.167, 1.306, 5.806], [6.786, 10.088, 5.045], [8.024, 4.979, 6.196], [10.208, 4.034, 10.95], [7.332, 7.034, 11.114], [6.584, 5.689, 10.524], [7.524, 7.674, 7.06], [7.779, 2.079, 5.604], [0.487, 0.898, 7.431], [7.204, 9.002, 9.423], [7.673, 9.864, 14.849], [7.997, 10.326, 7.312], [5.934, 3.531, 6.586], [3.774, 6.914, 6.016], [7.883, 3.16, 9.461], [2.112, 2.468, 10.882], [3.896, 8.359, 10.39], [7.532, 3.424, 6.528], [1.556, 8.193, 11.404], [3.947, 5.738, 8.767], [5.308, 9.598, 5.655], [4.627, 8.132, 5.304], [0.841, 7.464, 6.407], [4.285, 0.281, 5.238], [6.46, 2.404, 9.835], [9.155, 8.986, 11.395], [1.394, 10.089, 13.977], [2.334, 0.467, 13.019], [4.343, 5.45, 5.552], [10.494, 6.183, 9.004], [2.884, 7.257, 11.062], [7.56, 4.718, 9.722], [9.447, 4.862, 12.096], [3.498, 10.143, 12.16], [2.812, 6.051, 9.922], [3.105, 1.564, 13.929], [1.712, 0.873, 5.173], [1.09, 4.913, 19.27], [6.624, 9.405, 12.081], [3.728, 3.104, 21.949], [9.206, 10.227, 19.834], [1.789, 7.905, 16.073], [8.928, 8.351, 23.903], [1.357, 8.172, 18.285], [10.225, 3.1, 23.531], [2.314, 8.352, 22.43], [4.977, 3.1, 23.533], [6.449, 10.1, 22.141], [8.903, 10.39, 16.308], [10.491, 1.077, 15.82], [8.977, 6.599, 21.945], [0.452, 2.711, 16.922], [8.928, 1.353, 23.903], [10.225, 6.599, 23.531], [10.226, 10.099, 23.532], [7.562, 1.35, 22.428], [6.588, 4.991, 18.673], [2.523, 8.329, 20.229], [6.118, 1.76, 17.383], [4.93, 1.025, 18.898], [8.977, 10.099, 21.946], [3.679, 8.353, 23.906], [6.731, 8.3, 18.548], [2.33, 1.627, 16.759], [3.679, 4.857, 23.907], [2.313, 4.853, 22.432], [4.012, 6.754, 19.791], [1.721, 3.699, 18.378], [0.869, 4.85, 23.953], [3.679, 1.353, 23.906], [8.929, 4.852, 23.904], [1.2, 6.602, 22.142], [9.436, 5.992, 15.251], [8.979, 3.1, 21.945], [6.122, 8.349, 23.951], [7.094, 3.069, 18.673], [6.45, 3.1, 22.142], [1.21, 3.963, 15.577], [4.976, 10.099, 23.532], [1.791, 10.271, 15.963], [7.888, 1.24, 20.361], [6.121, 1.35, 23.954], [10.349, 8.446, 19.699], [1.2, 3.1, 22.144], [1.2, 10.102, 22.143], [7.563, 4.85, 22.428], [2.618, 1.24, 20.291], [2.312, 1.351, 22.432], [9.272, 6.631, 19.87], [2.799, 9.633, 17.938], [7.562, 8.351, 22.428], [3.687, 10.088, 19.717], [7.82, 4.951, 20.278], [8.214, 9.694, 18.149], [3.728, 10.101, 21.948], [4.976, 6.599, 23.531], [6.449, 6.6, 22.141], [3.728, 6.603, 21.947], [2.959, 6.825, 18.135], [10.169, 1.352, 19.182], [0.871, 8.35, 23.955], [10.325, 4.643, 20.239], [7.866, 8.307, 20.336], [8.936, 2.951, 19.69], [9.56, 3.662, 17.907], [5.05, 4.937, 19.944], [0.871, 1.349, 23.955], [2.428, 5.122, 20.243], [6.121, 4.849, 23.953], [0.478, 6.252, 18.544], [5.106, 8.541, 19.808], [3.264, 5.761, 15.064], [5.83, 9.131, 17.005], [0.984, 6.236, 14.76], [6.077, 3.538, 12.994], [5.72, 10.334, 13.976], [4.925, 3.528, 17.474], [3.822, 9.604, 15.128], [7.94, 1.48, 16.771], [4.396, 5.866, 13.637], [5.375, 1.63, 15.526], [10.256, 7.278, 13.051], [7.349, 4.016, 14.048], [5.659, 6.878, 14.361], [8.051, 5.957, 13.569], [7.961, 6.6, 18.332], [1.191, 3.62, 11.557], [4.246, 7.677, 16.231], [1.619, 1.193, 11.761], [4.568, 4.095, 13.667], [3.503, 3.177, 15.426], [3.722, 3.036, 19.497], [5.474, 6.643, 18.093], [3.341, 6.594, 12.452]]}, "structure_after_r2SCAN": {"cell_angstrom": [10.5, 10.5, 29.0], "elements": "O Si O Si O O O O O O Si O Si O O O O Si O Si O O O Si O O Si O O O O Si Si Si O O Si O Si O O O O O O O Si Si Si O Si O Si Si O Si O O O O Si O Si Si O O O O O O Si O O Hf O O Hf Hf Hf Hf O Hf O O Hf O Hf Hf Hf Hf O Hf O O O Hf O O Hf Hf O O O O O O O O O O O Hf Hf O O O O O Hf O Hf Hf O Hf Hf O O O Hf O O O O O O O Hf O O O O O O O O O Th Al Th O O O Al O O O O Th O O Th O O Th Th O O", "tags": "01110011101001001010010001100110000011100011000111010000011110111111101121121222211212222111122112211222212212121121222121121112222112111112121111111111111111111111111", "positions_angstrom": [[3.092, 1.121, 7.411], [10.443, 7.915, 11.556], [5.359, 5.93, 9.534], [7.617, 8.625, 10.934], [2.183, 6.984, 5.619], [3.866, 6.94, 7.66], [1.638, 2.266, 9.321], [10.243, 6.943, 10.317], [5.894, 1.761, 12.193], [9.058, 6.115, 8.329], [3.605, 9.89, 10.366], [5.565, 9.463, 7.252], [1.804, 0.98, 8.376], [0.239, 4.636, 9.487], [3.583, 2.873, 5.597], [0.832, 9.074, 6.258], [9.2, 2.768, 10.401], [8.568, 6.41, 6.818], [2.324, 10.274, 9.405], [7.041, 9.083, 7.814], [3.903, 4.361, 7.894], [0.432, 9.43, 16.81], [1.005, 6.893, 7.931], [4.42, 4.039, 6.379], [9.868, 6.897, 5.929], [6.102, 4.939, 11.893], [5.262, 1.741, 10.666], [9.535, 0.22, 5.25], [8.294, 2.97, 7.879], [3.802, 2.545, 10.8], [4.89, 0.318, 9.989], [8.001, 0.454, 5.783], [0.483, 0.132, 5.985], [3.167, 1.306, 5.806], [6.786, 10.088, 5.045], [8.024, 4.979, 6.196], [10.256, 3.968, 10.913], [7.382, 6.97, 11.074], [6.588, 5.65, 10.511], [7.524, 7.674, 7.06], [7.779, 2.079, 5.604], [0.487, 0.898, 7.431], [7.222, 8.965, 9.399], [8.012, 9.614, 14.5], [7.997, 10.326, 7.312], [5.934, 3.531, 6.586], [3.774, 6.914, 6.016], [7.912, 3.112, 9.459], [2.149, 2.424, 10.848], [3.9, 8.304, 10.294], [7.532, 3.424, 6.528], [1.568, 8.151, 11.354], [3.947, 5.738, 8.767], [5.308, 9.598, 5.655], [4.627, 8.132, 5.304], [0.841, 7.464, 6.407], [4.285, 0.281, 5.238], [6.483, 2.352, 9.768], [9.191, 8.961, 11.296], [1.386, 9.76, 13.716], [2.268, 0.287, 12.863], [4.343, 5.45, 5.552], [10.504, 6.139, 8.988], [2.885, 7.232, 10.996], [7.584, 4.661, 9.768], [9.526, 4.771, 12.092], [3.517, 10.143, 12.006], [2.788, 6.003, 9.889], [2.862, 1.262, 14.028], [1.712, 0.873, 5.173], [1.255, 4.86, 18.924], [6.625, 9.308, 11.98], [3.923, 3.014, 21.547], [9.405, 10.148, 19.405], [1.901, 7.705, 15.797], [9.124, 8.261, 23.502], [1.524, 8.078, 17.923], [10.421, 3.01, 23.13], [2.509, 8.262, 22.029], [5.173, 3.01, 23.131], [6.644, 10.01, 21.739], [9.177, 10.279, 15.91], [10.711, 1.019, 15.444], [9.173, 6.509, 21.544], [0.542, 2.546, 16.711], [9.124, 1.263, 23.501], [10.42, 6.509, 23.129], [10.422, 10.009, 23.13], [7.758, 1.26, 22.026], [6.747, 4.893, 18.26], [2.719, 8.251, 19.851], [6.336, 1.69, 17.037], [5.119, 0.932, 18.515], [9.173, 10.009, 21.544], [3.875, 8.263, 23.505], [6.916, 8.224, 18.09], [2.477, 1.556, 16.672], [3.874, 4.767, 23.506], [2.508, 4.763, 22.03], [4.218, 6.663, 19.422], [1.869, 3.652, 18.032], [1.065, 4.76, 23.552], [3.874, 1.263, 23.504], [9.124, 4.762, 23.502], [1.396, 6.512, 21.741], [9.555, 5.841, 15.141], [9.174, 3.01, 21.543], [6.317, 8.259, 23.55], [7.284, 2.976, 18.306], [6.646, 3.01, 21.741], [1.32, 3.806, 15.325], [5.172, 10.009, 23.131], [2.043, 10.245, 15.632], [8.103, 1.151, 19.956], [6.316, 1.26, 23.552], [10.516, 8.369, 19.332], [1.395, 3.01, 21.742], [1.395, 10.012, 21.742], [7.759, 4.76, 22.026], [2.803, 1.139, 19.9], [2.508, 1.261, 22.03], [9.419, 6.555, 19.466], [3.026, 9.481, 17.54], [7.758, 8.261, 22.027], [3.877, 9.99, 19.314], [7.987, 4.871, 19.873], [8.39, 9.631, 17.751], [3.923, 10.011, 21.546], [5.172, 6.509, 23.13], [6.644, 6.51, 21.739], [3.924, 6.513, 21.546], [3.115, 6.677, 17.816], [10.342, 1.314, 18.68], [1.066, 8.26, 23.554], [10.506, 4.581, 19.907], [8.032, 8.224, 19.914], [9.105, 2.907, 19.322], [9.686, 3.664, 17.574], [5.232, 4.836, 19.557], [1.066, 1.259, 23.554], [2.61, 5.043, 19.874], [6.316, 4.759, 23.552], [0.632, 6.18, 18.188], [5.297, 8.477, 19.358], [3.406, 5.574, 14.845], [6.073, 8.985, 16.454], [1.072, 6.037, 14.514], [6.119, 3.379, 12.894], [5.941, 10.146, 13.938], [5.115, 3.47, 17.15], [3.923, 9.427, 14.845], [8.113, 1.343, 16.33], [4.519, 5.654, 13.353], [5.464, 1.54, 15.243], [10.214, 7.232, 12.99], [7.337, 3.884, 13.982], [5.758, 6.674, 14.137], [8.098, 5.859, 13.542], [8.122, 6.522, 17.912], [1.269, 3.615, 11.509], [4.31, 7.488, 15.914], [1.576, 1.165, 11.701], [4.524, 3.863, 13.405], [3.546, 3.068, 15.256], [3.863, 2.943, 19.114], [5.636, 6.56, 17.713], [3.378, 6.544, 12.364]]}, "run_times": ["melt and quench of 2 cells with the learned potential PET-MAD, 64 runs (167 atoms): 3,600 to 5,682 s each on 4 vCPUs (AMD EPYC).", "r²SCAN relaxation, 127 runs (167 atoms): 162 to 1,112 s each on 16 vCPUs (AMD EPYC, Intel Xeon).", "HSE06 single point, 4 runs (167 atoms): 688 to 862 s each on 16 vCPUs (AMD EPYC, Intel Xeon)."]}